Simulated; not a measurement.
{"formula": "CsCuInP6O18", "space_group": "P-1", "property": "magnetic ground state among collinear orders", "method": {"name": "r²SCAN+U (U = 3 eV on Cu)", "program": "dft", "known_error": "It can choose the wrong order, or give one to a crystal that really has none, and on three antiferromagnets of divalent Cu in our tests, r²SCAN with a U made the strongest coupling 1.3 to 1.9 times the measured one. Its competing phases and elements may have used any of our builds. Put on one zero, their energies agreed within 0.13 meV per atom in nine of ten, but about one magnetic run in fifty ended in another state."}, "notes": ["The moments are spins alone, and a site's is that within a sphere whose radius is about 0.4 of its atom's shortest bond.", "A label such as O6 counts that element's sites, in the structure's order.", "In our tests on ten oxides and oxychlorides of divalent Cu, the gap in r²SCAN with a U missed measured ones by 0.4 eV on average, and was from 1.0 too narrow to 0.4 too wide."], "caution": "Some of these results are doubtful; see the notes after them.", "structure": {"cell": {"a": 5.154, "b": 8.877, "c": 9.377, "alpha": 86.7, "beta": 74.31, "gamma": 73.75}, "sites": [["Cs", "1a", 0, 0, 0], ["Cu", "1e", 0.5, 0.5, 0], ["In", "1f", 0.5, 0, 0.5], ["P", "2i", 0.0582, 0.5418, 0.8008], ["P", "2i", 0.1005, 0.7572, 0.5447], ["P", "2i", 0.4998, 0.244, 0.7504], ["O", "2i", 0.1685, 0.6061, 0.6389], ["O", "2i", 0.1777, 0.8888, 0.6019], ["O", "2i", 0.181, 0.5994, 0.9065], ["O", "2i", 0.1926, 0.2084, 0.4686], ["O", "2i", 0.1944, 0.3587, 0.7643], ["O", "2i", 0.2514, 0.4264, 0.1663], ["O", "2i", 0.3156, 0.6892, 0.3914], ["O", "2i", 0.4035, 0.7435, 0.1177], ["O", "2i", 0.4828, 0.0851, 0.7119]], "relaxed_in": "r²SCAN+U (U = 3 eV on Cu)", "starting_structure": "a calculated one from the Materials Project"}, "values": {"magnetic_order": "ferromagnetic", "kind_of_order_is_decided_in_this_method": false, "net_moment_μB_per_formula_unit": 1.0, "magnetisation_T": 0.029, "site_moments_μB": {"Cu": 0.79, "O6": 0.04}, "list_of_orders": [{"order": "spins opposed in all of the Cu–Cu pairs at 5.15 Å, none at 8.88 Å and all at 9.38 Å", "energy_meV_per_magnetic_atom": -0.4}, {"order": "spins opposed in all of the Cu–Cu pairs at 5.15 Å, all at 8.88 Å and none at 9.38 Å", "energy_meV_per_magnetic_atom": -0.4}, {"order": "spins opposed in all of the Cu–Cu pairs at 5.15 Å, none at 8.88 Å and none at 9.38 Å", "energy_meV_per_magnetic_atom": -0.4}, {"order": "spins opposed in all of the Cu–Cu pairs at 5.15 Å, all at 8.88 Å and all at 9.38 Å", "energy_meV_per_magnetic_atom": -0.4}, {"order": "parallel spins", "energy_meV_per_magnetic_atom": 0}]}, "ground_state": {"method": "r²SCAN+U", "program": "dft", "energy_above_hull_meV_per_atom": 0}, "notes_on_the_results": {"notes": ["By their coarse meshes of k-points, the list's energies can be several meV off.", "The lowest orders that were compared lie within 1 meV per magnetic atom of each other, so in this method the crystal would order only below about 10 K, if at all, unless other pairs of spins couple more strongly.", "The crystal's relaxation began in space group P1 with 27 atoms in the primitive cell, and ended within 0.03 Å of the higher symmetry of space group P-1.", "The magnetic order is undecided, since the lowest states are too close to rank with confidence. One of them has opposed spins and no net moment, and the values are for another.", "No state is clearly lower than this one, of those found from nine collinear starts. The list's distances and energies, per Cu, are from rougher runs with fewer k-points, on the structure relaxed from parallel spins. With the two compared states relaxed and with the full k-points, the best other state (spins opposed in all of the pairs at 5.15 Å, all at 8.88 Å and none at 9.38 Å) lies 0.4 meV per Cu lower. That is so slight that parallel spins are shown by convention. The gap depends on the order: in r²SCAN+U and on the same k-points, another state, with opposed spins and no net moment, has a gap that is 0.12 eV wider. The list leaves out further states, from 0.0 up.", "The electrons with a U may settle in several states, and this is the lowest that a search found in this cell."]}}